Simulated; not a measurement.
{"material": "amorphous Mg₀.₆Hf₀.₄O₀.₈₅N₀.₃₇ on SiGe", "family": "amorphous insulators on silicon, germanium and other cubic channels", "design": {"channel": "SiGe", "host": "Mg", "guest": "Hf", "share": 0.4, "nitrogen": 0.3}, "what": "one cell of amorphous Mg₀.₆Hf₀.₄O₀.₈₅N₀.₃₇", "formula": "Hf22Mg33N20O47", "method": "Quenched from the melt with the learned potential PET-MAD, which also gave the vibrations, and relaxed with its cell in r²SCAN (our DFT code). The gap with vibrations is from one snapshot, so its difference from the gap at rest is noisy. A gap is at Γ. It passes over one filled level for every 20 anions, and up to as many empty ones that are spread over fewer than ten atoms. The optical permittivity is from r²SCAN in VASP.", "check_against_measurements": {"summary": "This method failed its check, against internal photoemission from one group on 12 channels and photoemission from seven groups on silicon. Between channels, a change in the insulator's conduction edge over the channel's valence edge was 0.68 eV off (root mean square), where 0.5 was allowed and predicting no change gives 0.70. A change of insulator was 0.69 eV off for electrons, against 0.64, and 0.87 for holes, against 0.92. Without silica, both were about twice as far off as predicting no change. Against internal photoemission, the conduction edges of insulators other than silica lay 0.5 eV too low on silicon, on average, and 0.5 eV too high on germanium. Barriers for holes were 0.7 eV too high on average, and Al₂O₃'s and HfO₂'s on silicon 0.9 to 2.3 eV too high. Nine of the alloy channels weren't compared, SiGe among them. The channel's gap, which the barrier for electrons subtracts, is unchecked, as are the density, the permittivity and the bonds.", "properties": {}}, "caveats": ["By our own rule, a cell is partly crystallised if its cations' strongest Bragg peak is over half a perfect crystal's. Glassy ones have 0.15 to 0.4 of it, and some lie between.", "The hybrid's gaps of these glasses can miss those of real films by about 2 eV either way. Silica's is 9.9 eV against a measured 8.9 (Afanas'ev and Stesmans, 2000)."], "quench_ps": 13.8, "partly_crystallised": false, "density_g_cm3": 6.305, "optical_permittivity_zz": 4.276, "gap_ev": {"r2scan": 3.126, "hse06": 3.838, "dielectric_dependent_pbe0": 4.432, "dielectric_dependent_pbe0_with_vibrations": 4.12}, "cations": {"Hf": {"anions_around": 5.409, "median_bond_angstrom": 2.097}, "Mg": {"anions_around": 4.879, "median_bond_angstrom": 2.099}}, "largest_force_left_ev_angstrom": 0.037, "structure_from_learned_potential": {"lattice_angstrom": [[11.514, 0.0, 0.0], [0.0, 11.514, 0.0], [0.0, 0.0, 11.514]], "sites_fractional": [["O", 0.4713, 0.8639, 0.1172], ["Mg", 0.2847, 0.2844, 0.609], ["O", 0.8014, 0.2722, 0.0058], ["Mg", 0.2383, 0.3893, 0.8027], ["Mg", 0.1333, 0.7243, 0.1595], ["Mg", 0.1789, 0.0848, 0.7432], ["Hf", 0.3491, 0.619, 0.9102], ["O", 0.9086, 0.7401, 0.5835], ["N", 0.8753, 0.9586, 0.1929], ["O", 0.68, 0.4414, 0.82], ["Mg", 0.8705, 0.7287, 0.0421], ["Hf", 0.3729, 0.9966, 0.1718], ["Mg", 0.5916, 0.1703, 0.2394], ["Mg", 0.206, 0.4414, 0.1309], ["O", 0.5153, 0.6682, 0.8607], ["O", 0.3115, 0.3926, 0.4673], ["Hf", 0.533, 0.3396, 0.7856], ["O", 0.0049, 0.3655, 0.8895], ["Hf", 0.3436, 0.9713, 0.5324], ["O", 0.8514, 0.4024, 0.2538], ["O", 0.1022, 0.3953, 0.2607], ["Hf", 0.5624, 0.8872, 0.3964], ["Hf", 0.6839, 0.6423, 0.1867], ["Mg", 0.7426, 0.1345, 0.7893], ["Hf", 0.0641, 0.8399, 0.5414], ["Mg", 0.6532, 0.9047, 0.1505], ["Hf", 0.5103, 0.7145, 0.6797], ["Mg", 0.0807, 0.2105, 0.9527], ["O", 0.2164, 0.5024, 0.9341], ["O", 0.1954, 0.2766, 0.0755], ["Mg", 0.3431, 0.5105, 0.6005], ["O", 0.495, 0.5875, 0.5531], ["Hf", 0.0694, 0.5573, 0.6187], ["O", 0.0013, 0.1445, 0.1015], ["O", 0.8292, 0.2678, 0.7205], ["N", 0.09, 0.999, 0.9235], ["O", 0.017, 0.1311, 0.7047], ["Hf", 0.0421, 0.9663, 0.0929], ["O", 0.5678, 0.5333, 0.2832], ["N", 0.2041, 0.9364, 0.1587], ["N", 0.0974, 0.8918, 0.7061], ["O", 0.0282, 0.7899, 0.0469], ["Hf", 0.8176, 0.0354, 0.3469], ["Mg", 0.1031, 0.2321, 0.2111], ["Mg", 0.5337, 0.7976, 0.9732], ["Mg", 0.1127, 0.3683, 0.4362], ["N", 0.2279, 0.22, 0.8417], ["Mg", 0.7391, 0.8767, 0.8742], ["O", 0.3442, 0.6266, 0.7308], ["O", 0.3801, 0.3818, 0.7082], ["N", 0.3952, 0.8648, 0.6661], ["O", 0.5857, 0.3065, 0.1468], ["O", 0.9552, 0.0213, 0.46], ["Mg", 0.8849, 0.1332, 0.5853], ["Mg", 0.8603, 0.5777, 0.5009], ["O", 0.0615, 0.6384, 0.7988], ["Mg", 0.1613, 0.6452, 0.3939], ["Hf", 0.3311, 0.2311, 0.9765], ["Mg", 0.7417, 0.3636, 0.1338], ["O", 0.4238, 0.6197, 0.0713], ["N", 0.1509, 0.4089, 0.6438], ["O", 0.3545, 0.4071, 0.2056], ["N", 0.1703, 0.6994, 0.5589], ["O", 0.756, 0.1702, 0.4766], ["O", 0.5068, 0.0458, 0.5444], ["Hf", 0.5729, 0.4584, 0.4501], ["O", 0.1784, 0.9498, 0.4635], ["O", 0.4157, 0.1461, 0.2431], ["N", 0.5888, 0.3551, 0.6092], ["N", 0.8989, 0.5111, 0.6663], ["O", 0.2591, 0.119, 0.5921], ["O", 0.8295, 0.0387, 0.9159], ["Mg", 0.2491, 0.7719, 0.7059], ["O", 0.2625, 0.693, 0.2657], ["N", 0.437, 0.3825, 0.9463], ["N", 0.6957, 0.7598, 0.0395], ["Mg", 0.0805, 0.7987, 0.8785], ["Hf", 0.97, 0.5179, 0.2611], ["O", 0.7878, 0.1839, 0.2484], ["O", 0.1948, 0.2077, 0.3577], ["Hf", 0.9604, 0.9854, 0.7895], ["O", 0.6639, 0.5107, 0.0683], ["O", 0.5938, 0.7676, 0.2768], ["N", 0.3923, 0.9072, 0.3638], ["O", 0.2594, 0.7722, 0.9069], ["Mg", 0.1065, 0.1128, 0.4728], ["Hf", 0.8155, 0.1178, 0.08], ["Hf", 0.7624, 0.845, 0.597], ["O", 0.6363, 0.0151, 0.309], ["Mg", 0.7496, 0.41, 0.6525], ["Hf", 0.5935, 0.2015, 0.5307], ["Hf", 0.4968, 0.4421, 0.1044], ["Hf", 0.8664, 0.6595, 0.7602], ["N", 0.7042, 0.7196, 0.7271], ["O", 0.5757, 0.9208, 0.8638], ["N", 0.8532, 0.6553, 0.2221], ["Mg", 0.8281, 0.3644, 0.8695], ["Hf", 0.0389, 0.5254, 0.9343], ["O", 0.0618, 0.7794, 0.3342], ["N", 0.3789, 0.063, 0.0057], ["Mg", 0.8351, 0.3084, 0.3958], ["N", 0.5659, 0.1638, 0.7887], ["N", 0.0207, 0.536, 0.4345], ["Mg", 0.9972, 0.3115, 0.6791], ["Mg", 0.5454, 0.0684, 0.9464], ["O", 0.7772, 0.8696, 0.4176], ["Hf", 0.3569, 0.2881, 0.33], ["Mg", 0.6664, 0.5893, 0.9136], ["O", 0.6476, 0.0633, 0.0828], ["O", 0.8666, 0.5835, 0.9262], ["Mg", 0.5225, 0.9951, 0.7191], ["Mg", 0.8992, 0.8059, 0.296], ["O", 0.7456, 0.4595, 0.4692], ["O", 0.5938, 0.8198, 0.5542], ["Mg", 0.4225, 0.7206, 0.2157], ["Mg", 0.2596, 0.9423, 0.9604], ["Mg", 0.219, 0.8624, 0.323], ["O", 0.0725, 0.561, 0.1069], ["O", 0.9833, 0.2622, 0.4955], ["O", 0.9034, 0.8163, 0.8504], ["N", 0.5293, 0.2863, 0.3924], ["N", 0.7982, 0.9908, 0.6844]]}, "structure_after_r2scan": {"lattice_angstrom": [[11.696, 0.073, -0.025], [0.073, 11.406, 0.002], [-0.025, 0.002, 11.375]], "sites_fractional": [["O", 0.4762, 0.8649, 0.1234], ["Mg", 0.2936, 0.2923, 0.5891], ["O", 0.8038, 0.27, 0.0025], ["Mg", 0.2261, 0.3801, 0.7908], ["Mg", 0.1855, 0.7331, 0.1042], ["Mg", 0.18, 0.0871, 0.7436], ["Hf", 0.3665, 0.5835, 0.9103], ["O", 0.9115, 0.7412, 0.5873], ["N", 0.8725, 0.9585, 0.1932], ["O", 0.6801, 0.4385, 0.8171], ["Mg", 0.8753, 0.7302, 0.0431], ["Hf", 0.3728, 0.9945, 0.1735], ["Mg", 0.5909, 0.1689, 0.2339], ["Mg", 0.2001, 0.4349, 0.1289], ["O", 0.5224, 0.6596, 0.8621], ["O", 0.359, 0.4108, 0.4655], ["Hf", 0.5321, 0.3421, 0.7831], ["O", 0.008, 0.3568, 0.8802], ["Hf", 0.3411, 0.9733, 0.5347], ["O", 0.844, 0.4096, 0.2493], ["O", 0.0955, 0.3894, 0.2575], ["Hf", 0.5608, 0.8894, 0.402], ["Hf", 0.6885, 0.6454, 0.1866], ["Mg", 0.7398, 0.1335, 0.7938], ["Hf", 0.0645, 0.8384, 0.5402], ["Mg", 0.6541, 0.9039, 0.1551], ["Hf", 0.513, 0.7224, 0.6884], ["Mg", 0.0857, 0.2028, 0.9598], ["O", 0.2124, 0.4929, 0.9282], ["O", 0.2031, 0.2653, 0.084], ["Mg", 0.3473, 0.5238, 0.6026], ["O", 0.5, 0.598, 0.5603], ["Hf", 0.0682, 0.5555, 0.6099], ["O", 0.0016, 0.145, 0.1124], ["O", 0.8267, 0.2633, 0.7177], ["N", 0.0859, 0.0072, 0.9279], ["O", 0.0222, 0.1289, 0.6912], ["Hf", 0.0424, 0.9642, 0.097], ["O", 0.5525, 0.5398, 0.2798], ["N", 0.206, 0.9386, 0.1565], ["N", 0.0997, 0.8893, 0.7131], ["O", 0.0318, 0.789, 0.0523], ["Hf", 0.8153, 0.0363, 0.3494], ["Mg", 0.1098, 0.2244, 0.2199], ["Mg", 0.5292, 0.7887, 0.9787], ["Mg", 0.093, 0.3666, 0.4332], ["N", 0.2298, 0.2167, 0.8497], ["Mg", 0.7374, 0.8698, 0.8758], ["O", 0.3481, 0.6319, 0.7371], ["O", 0.3744, 0.3837, 0.7093], ["N", 0.3898, 0.8701, 0.6729], ["O", 0.579, 0.3026, 0.1326], ["O", 0.9537, 0.0229, 0.4587], ["Mg", 0.8803, 0.1343, 0.5859], ["Mg", 0.8554, 0.5718, 0.4935], ["O", 0.0599, 0.6327, 0.7929], ["Mg", 0.1543, 0.6488, 0.3834], ["Hf", 0.3362, 0.2339, 0.9777], ["Mg", 0.7373, 0.3572, 0.1305], ["O", 0.4255, 0.6276, 0.0727], ["N", 0.1499, 0.4018, 0.6235], ["O", 0.3513, 0.4094, 0.2012], ["N", 0.1729, 0.6947, 0.5571], ["O", 0.7538, 0.1695, 0.4761], ["O", 0.5015, 0.0499, 0.5442], ["Hf", 0.5578, 0.4593, 0.4514], ["O", 0.178, 0.9552, 0.4692], ["O", 0.4124, 0.1478, 0.2415], ["N", 0.5836, 0.3514, 0.6073], ["N", 0.8995, 0.5045, 0.6619], ["O", 0.2642, 0.124, 0.5974], ["O", 0.8292, 0.0346, 0.9172], ["Mg", 0.2484, 0.7698, 0.7094], ["O", 0.2578, 0.6978, 0.2576], ["N", 0.4349, 0.4099, 0.9439], ["N", 0.6976, 0.7586, 0.0408], ["Mg", 0.0799, 0.7925, 0.8786], ["Hf", 0.9669, 0.5183, 0.2505], ["O", 0.7803, 0.1877, 0.2472], ["O", 0.2024, 0.2238, 0.38], ["Hf", 0.963, 0.9849, 0.789], ["O", 0.6651, 0.5104, 0.0713], ["O", 0.5996, 0.7676, 0.2837], ["N", 0.3917, 0.9026, 0.3656], ["O", 0.2474, 0.7624, 0.9339], ["Mg", 0.1017, 0.1169, 0.491], ["Hf", 0.8174, 0.1141, 0.0802], ["Hf", 0.7637, 0.8464, 0.6], ["O", 0.6332, 0.0167, 0.3136], ["Mg", 0.7455, 0.4086, 0.6481], ["Hf", 0.5929, 0.1988, 0.5229], ["Hf", 0.4998, 0.4506, 0.114], ["Hf", 0.8689, 0.6561, 0.7577], ["N", 0.7089, 0.7207, 0.733], ["O", 0.5733, 0.914, 0.863], ["N", 0.8547, 0.6602, 0.2224], ["Mg", 0.8301, 0.3638, 0.8663], ["Hf", 0.0396, 0.5181, 0.9284], ["O", 0.0575, 0.793, 0.3576], ["N", 0.3788, 0.062, 0.0043], ["Mg", 0.8244, 0.309, 0.3885], ["N", 0.5628, 0.1664, 0.7995], ["N", 0.016, 0.5393, 0.4262], ["Mg", 0.9902, 0.3138, 0.6746], ["Mg", 0.5455, 0.0622, 0.9516], ["O", 0.7766, 0.8705, 0.4204], ["Hf", 0.3613, 0.2927, 0.3282], ["Mg", 0.674, 0.5877, 0.9124], ["O", 0.6507, 0.0619, 0.0843], ["O", 0.8683, 0.5766, 0.9252], ["Mg", 0.5138, 0.0001, 0.7234], ["Mg", 0.9032, 0.808, 0.2995], ["O", 0.733, 0.4617, 0.4666], ["O", 0.5944, 0.8341, 0.5666], ["Mg", 0.4268, 0.7174, 0.2292], ["Mg", 0.2559, 0.9435, 0.9582], ["Mg", 0.2132, 0.8638, 0.3224], ["O", 0.0703, 0.554, 0.0991], ["O", 0.9703, 0.2643, 0.4894], ["O", 0.9061, 0.8136, 0.8537], ["N", 0.536, 0.2841, 0.3818], ["N", 0.8018, 0.9924, 0.6848]]}, "run_times": ["r²SCAN and HSE06 on the channel's crystal in our DFT code (8 atoms): 40 s on 16 vCPUs (AMD EPYC).", "melt, quench and vibrations of the glass with PET-MAD, 6 runs (122 atoms): 2,078 to 2,417 s each on 4 vCPUs (AMD EPYC).", "r²SCAN relaxation of the glass in our DFT code, 6 runs (122 atoms): 138 to 551 s each on 16 vCPUs (AMD EPYC).", "levels of the glass in our DFT code, once with HSE06 and twice with dielectric-dependent PBE0, 6 runs (122 atoms): 634 to 1,197 s each on 16 vCPUs (AMD EPYC).", "melt and quench of the insulator on the channel with PET-MAD, 10 runs (246 atoms): 871 to 1,387 s each on 16 vCPUs (AMD EPYC, Intel Xeon).", "r²SCAN relaxation of the stack in our DFT code, 10 runs (246 atoms): 248 to 1,042 s each on 16 vCPUs (AMD EPYC, Intel Xeon)."]}